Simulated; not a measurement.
{"formula": "HfFeAl2", "space_group": "Pnma", "property": "electric field gradients and quadrupole couplings", "method": {"name": "r²SCAN", "program": "dft", "known_error": "In our tests on 74 crystals, none a known magnet or with a U, 83 quadrupole couplings lay typically 10% from the measured ones, but small ones can be far off, and in four salts with nearly degenerate d orbitals Fe's Mössbauer splittings were mostly 1.6 to 3 times too large."}, "notes": ["The gradients are for atoms at rest. Vzz is the tensor's principal value of largest size. A coupling is the size of eQVzz/h, for the isotope's tabulated quadrupole moment Q (Stone, IAEA, INDC(NDS)-0833, 2021). A site's number counts its element's sites in the structure's order.", "Spin–orbit coupling is left out, which can move the gradients at and beside Hf. In our tests it moved some heavy elements' by next to nothing, and Bi's in Bi₂Se₃ by over half.", "The gradients are those of the magnetic state, whose order, uneven filling of the orbitals or slight distortion can give a site a gradient or an asymmetry that the structure's symmetry forbids. Where it makes a site's atoms differ, the largest is given. An NQR line leaves out the hyperfine field of that order, which would split it.", "The remaining notes are on the crystal's structure and ground state.", "r²SCAN puts the magnetic metals Cr, Fe and Co too low in energy beside many of their compounds, so one that has been made can seem unstable, most of all where that element is among its competing phases.", "r²SCAN can give a metal moments that are too large, or that the real one lacks, and can choose the wrong order."], "caution": "Some of these results are doubtful; see the notes after them.", "values": {"sites": {"Hf1": {"Vzz_1e21_V_per_m2": -21.8, "asymmetry": 0.7, "isotope": "177Hf", "quadrupole_coupling_size_MHz": 1776, "highest_NQR_line_MHz": 361}, "Hf2": {"Vzz_1e21_V_per_m2": 15.5, "asymmetry": 0.74, "isotope": "177Hf", "quadrupole_coupling_size_MHz": 1264, "highest_NQR_line_MHz": 255}, "Fe1": {"Vzz_1e21_V_per_m2": -3.31, "asymmetry": 0.69}, "Fe2": {"Vzz_1e21_V_per_m2": 5.12, "asymmetry": 0.54}, "Al1": {"Vzz_1e21_V_per_m2": 1.62, "asymmetry": 0.17, "Vzz_axis": "at 82° to its shortest bond (to Fe)", "isotope": "27Al", "quadrupole_coupling_size_MHz": 5.76, "highest_NQR_line_MHz": 1.72}, "Al2": {"Vzz_1e21_V_per_m2": 2.22, "asymmetry": 0.98, "isotope": "27Al", "quadrupole_coupling_size_MHz": 7.88, "highest_NQR_line_MHz": 2.09}}}, "structure": {"cell": {"a": 14.467, "b": 6.688, "c": 5.23}, "sites": [["Hf", "4c", 0.1054, 0.25, 0.2249], ["Hf", "4c", 0.356, 0.25, 0.9486], ["Fe", "4c", 0.1852, 0.25, 0.704], ["Fe", "4c", 0.435, 0.25, 0.4936], ["Al", "8d", 0.0391, 0.054, 0.7294], ["Al", "8d", 0.2117, 0.5529, 0.9412]], "relaxed_in": "r²SCAN", "starting_structure": "a calculated one from the Alexandria database"}, "ground_state": {"method": "r²SCAN", "program": "dft", "energy_above_hull_meV_per_atom": 116, "magnetic_order": "ferrimagnetic"}, "notes_on_the_results": {"notes": ["By Löwdin's projections, Al1's p orbital along the axis of Vzz holds 0.77 electrons, and the two across it 0.85 each on average; Al2's p orbital along the axis of Vzz holds 0.78 electrons, and the two across it 0.84 each on average. These counts move charge from anions to cations, so they compare only between sites with like neighbours, and to about 0.03 electron. In our tests an imbalance of under 0.2 electron followed the gradient poorly.", "At Hf1, Hf2, Fe1 and Fe2, a coarser mesh of k-points may change the gradient by up to a quarter, or by 0.04 × 10²¹ V/m² where it is small.", "Where the asymmetry is near 1, Vzz's sign and axis say little."]}, "run_times": {"this_property": ["r²SCAN single point with electric field gradients, 2 runs (32 atoms, spin-polarised): 1.8 min (96 k-points) and 3.6 min (210 k-points) on 16 vCPUs (Intel Xeon).", "r²SCAN single point (32 atoms, 192 k-points, spin-polarised): 3.7 min on 16 vCPUs (Intel Xeon).", "Together these used 2.4 vCPU-hours."]}}